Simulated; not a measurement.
{"formula": "CaCo2Si", "space_group": "R-3m", "property": "optical response and colour of a metal", "method": {"name": "r²SCAN", "program": "dft", "known_error": "In our tests on 21 metals, its reflectance near 633 nm missed the measured one by 4 percentage points in the median, but by 19 to 28 in copper, TiN and AuAl₂, and in an earlier test by 38 in VN."}, "notes": ["The spectrum is that of independent particles, without local fields or spin–orbit coupling. The free electrons' damping isn't calculated, but taken as 0.1 eV. The transitions between bands are smeared by 0.1 eV, and their lifetimes, which would smooth peaks and dips, are left out.", "A reflectance is a flat surface's at normal incidence, and the colour is that of its mirror reflection in daylight. They and ε are means over polarisations. The film is free-standing and has that mean ε, and the sunlight is AM1.5G. The sphere is far smaller than the wavelength, and a value for a range is a mean over photon energy.", "These are the figures of the magnetic order that is given, and can change much with that order. The plasma energy and colour can be far off if the moments are false.", "The lowest plasmon is taken as the first energy at which ε₁ rises through zero with an ε₂ under 2, or under 5 if that zero is sharp. The strongest peak of energy loss can lie far higher. Over 8 eV ε₁ often grazes zero, so the plasmon can be many eV wide, and another zero could have counted. Its energy hasn't been tested against measurement.", "The remaining notes are on the crystal's structure and ground state.", "r²SCAN puts the magnetic metals Cr, Fe and Co too low in energy beside many of their compounds, so one that has been made can seem unstable, most of all where that element is among its competing phases.", "r²SCAN can give a metal moments that are too large, or that the real one lacks, and can choose the wrong order."], "structure": {"cell": {"a": 4.034, "c": 15.282}, "sites": [["Ca", "3a", 0, 0, 0], ["Co", "6c", 0, 0, 0.1797], ["Si", "3b", 0, 0, 0.5]], "relaxed_in": "r²SCAN", "starting_structure": "a calculated one from the Alexandria database"}, "values": {"unscreened_plasma_energy_of_free_electrons_eV": 4.3, "least_unscreened_plasma_energy_over_polarisations_eV": 0.68, "polarisation_of_plasmon_and_onset": "across c", "lowest_plasmon_eV": 13.71, "interband_onset_eV": null, "reflectance_percent": {"450 nm": 45, "550 nm": 46, "633 nm": 52, "650 nm": 52}, "permittivity_at_633_nm": {"ε1": 0.22, "ε2": 15}, "interband_ε2": {"0.5 eV": 18, "0.75 eV": 13, "1 eV": 10, "1.25 eV": 14, "1.5 eV": 13, "2 eV": 15, "3 eV": 9.8, "5 eV": 4.5}, "colour_CIELAB": {"L*": 74, "a*": 4, "b*": 2, "C*": 5}, "sunlight_absorbed_by_an_opaque_piece_percent": 49, "daylight_through_a_10_nm_film_percent": 34, "width_of_hyperbolic_range_eV": 0.65, "absorption_of_a_small_sphere_in_water_um2_per_um3": {"400 to 700 nm": 20, "700 to 1350 nm": 6.5}, "mean_interband_ε2_from_800_to_2500_nm": 13}, "ground_state": {"method": "r²SCAN", "program": "dft", "energy_above_hull_meV_per_atom": 45, "magnetic_order": "ferromagnetic"}, "notes_on_the_results": {"notes": ["The free electrons' plasma energy is 4.30 eV (5.2 across c and 0.7 along c). The plasmon is given for light polarised across c, where the crystal conducts best. That polarisation's ε₁ first rises through zero at 2.38 eV, but with an ε₂ of 11 that is too damped to count as a plasmon. The lowest zero that is sharp, or has little loss, is the plasmon at 13.71 eV.", "Up to 8 eV, the mean ε₂ of the transitions between bands has local peaks of 19 at 0.6 eV, 17 at 1.8 eV and 5.1 at 7.3 eV. For light polarised across c, the ε₂ of the transitions between bands is already over 1 at 0.3 eV, the lowest energy that is looked at, so no onset is given. A clear window, in which it stays under 1 just above the plasmon, is looked for only where the plasmon lies under 5 eV.", "At 633 nm, by axis, ε is −4.0 + 14i across c and 8.7 + 19i along c. Depending on the polarisation, it reflects 54% across c and 48% along c, a contrast of 7 points by the unrounded values.", "The absorption of a small sphere of it in water has no strong, clear peak between 0.5 and 5 eV, but rises to 71 μm² per μm³ by 5 eV. The sphere's plasmon needs ε₁ near −3.5 and a small ε₂.", "From 0.3 eV, the lowest energy that is looked at, to 0.95 eV the crystal is hyperbolic: ε₁ is negative for one polarisation and positive for another, and in both larger in size than ε₂. The loss matters least at 0.32 eV, where ε is −208 + 84i across c and 16 + 2.9i along c. Its upper end is set by the negative ε₁, and just beyond it ε is −16 + 16i across c."]}, "run_times": {"this_property": ["r²SCAN single point with independent-particle optics (4 atoms, 4,000 k-points, 63 bands, k·p interpolation between the k-points, spin-polarised): 56 s on 16 vCPUs (AMD EPYC)."]}}